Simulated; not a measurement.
{"formula": "NaCd2ScF8", "space_group": "Cmmm", "property": "spin–orbit splittings at the band edges", "method": {"name": "r²SCAN with spin–orbit coupling", "program": "dft", "known_error": "In our tests on 11 semiconductors with no atom heavier than tellurium, r²SCAN's split-off energies were typically 5% under the measured ones (in Carrier and Wei, arXiv:cond-mat/0403409), while its gaps are usually too narrow, and its spin splittings have had only one test against measurement (Sakano et al., arXiv:1205.3005)."}, "notes": ["The bands, and so the gap, were made self-consistent with spin–orbit coupling, with no atom moved.", "The crystal has an inversion, which with time reversal keeps every level twofold, so no band's spins are split.", "Coordinates of k are in the reciprocal axes of the conventional cell.", "The remaining notes are on the crystal's structure and ground state.", "The gap of a halide in r²SCAN is typically 25 to 35% too narrow, by our tests."], "structure": {"cell": {"a": 7.086, "b": 7.132, "c": 6.897}, "sites": [["Na", "2a", 0, 0, 0], ["Cd", "4l", 0, 0.5, 0.2463], ["Sc", "2d", 0, 0, 0.5], ["F", "4g", 0.3057, 0, 0], ["F", "4h", 0.2904, 0, 0.5], ["F", "8n", 0, 0.1898, 0.2848]], "relaxed_in": "r²SCAN", "starting_structure": "a calculated one from the Alexandria database"}, "values": {"r²SCAN_gap_without_the_coupling_eV": 5.19, "r²SCAN_gap_with_the_coupling_eV": 5.18, "valence_top_at": "near k = (0.46, 0.07, 0)", "conduction_bottom_at": "Γ", "valence_spin_splitting_meV": 0, "valence_spin_splitting_coefficient_α_eV_Å": 0, "conduction_spin_splitting_meV": 0, "conduction_spin_splitting_coefficient_α_eV_Å": 0}, "ground_state": {"method": "r²SCAN", "program": "dft", "energy_above_hull_meV_per_atom": 37, "magnetic_order": "none"}, "notes_on_the_results": {"notes": ["Without the coupling, neither edge is a threefold level that lies clear of the other bands, so no split-off energy is given."]}, "run_times": {"this_property": ["r²SCAN+SOC single point with band energies (12 atoms, 72 k-points, with a search for the band edges over many further k-points): 6 s on 16 vCPUs (AMD EPYC)."]}}